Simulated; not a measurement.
{"formula": "Fe2CrAl", "space_group": "P4mm", "property": "electric field gradients and quadrupole couplings", "method": {"name": "r²SCAN", "program": "dft", "known_error": "In our tests on 74 crystals, none a known magnet or with a U, 83 quadrupole couplings lay typically 10% from the measured ones, but small ones can be far off, and in four salts with nearly degenerate d orbitals Fe's Mössbauer splittings were mostly 1.6 to 3 times too large."}, "notes": ["The gradients are for atoms at rest. Vzz is the tensor's principal value of largest size. A coupling is the size of eQVzz/h, for the isotope's tabulated quadrupole moment Q (Stone, IAEA, INDC(NDS)-0833, 2021).", "The gradients are those of the magnetic state, whose order, uneven filling of the orbitals or slight distortion can give a site a gradient or an asymmetry that the structure's symmetry forbids. Where it makes a site's atoms differ, the largest is given. An NQR line leaves out the hyperfine field of that order, which would split it.", "The remaining notes are on the crystal's structure and ground state.", "r²SCAN puts the magnetic metals Cr, Fe and Co too low in energy beside many of their compounds, so one that has been made can seem unstable, most of all where that element is among its competing phases.", "r²SCAN can give a metal moments that are too large, or that the real one lacks, and can choose the wrong order."], "caution": "Some of these results are doubtful; see the notes after them.", "structure": {"cell": {"a": 4.061, "c": 2.997}, "sites": [["Fe", "2c", 0.5, 0, 0], ["Cr", "1a", 0, 0, 0.4413], ["Al", "1b", 0.5, 0.5, 0.5101]], "relaxed_in": "r²SCAN", "starting_structure": "a calculated one from the Alexandria database"}, "values": {"sites": {"Fe": {"Vzz_1e21_V_per_m2": -2.07, "asymmetry": 0.0}, "Cr": {"Vzz_1e21_V_per_m2": -4.45, "asymmetry": 0.0, "isotope": "53Cr", "quadrupole_coupling_size_MHz": 16.2, "highest_NQR_line_MHz": 8.08}, "Al": {"Vzz_1e21_V_per_m2": 1.42, "asymmetry": 0.0, "Vzz_axis": "along c", "isotope": "27Al", "quadrupole_coupling_size_MHz": 5.04, "highest_NQR_line_MHz": 1.51}}}, "ground_state": {"method": "r²SCAN", "program": "dft", "energy_above_hull_meV_per_atom": 198, "magnetic_order": "antiferromagnetic"}, "notes_on_the_results": {"notes": ["By Löwdin's projections, Al's p orbital along the axis of Vzz holds 0.79 electrons, and the two across it 0.98 each on average. These counts move charge from anions to cations, so they compare only between sites with like neighbours, and to about 0.03 electron. In our tests an imbalance of under 0.2 electron followed the gradient poorly.", "At Fe and Cr, a coarser mesh of k-points may change the gradient by up to a quarter, or by 0.04 × 10²¹ V/m² where it is small.", "The remaining notes are on the crystal's structure and ground state.", "The crystal's relaxation began in space group P4/mmm with 4 atoms in the primitive cell, and didn't keep that symmetry.", "Another structure of this formula, one from the Materials Project in space group Fm-3m, lies 21 meV per atom below the crystal."]}, "run_times": {"this_property": ["r²SCAN single point with electric field gradients, 2 runs (8 atoms, spin-polarised): 1.7 min (1,792 k-points) and 3.0 min (3,920 k-points) on 16 vCPUs (Intel Xeon).", "r²SCAN single point (8 atoms, 864 k-points, spin-polarised): 4.2 min on 4 vCPUs (Intel Xeon).", "Together these used 93 vCPU-minutes."]}}